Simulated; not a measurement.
{"formula": "Sr2CuAg4Al5", "space_group": "Amm2", "property": "electric field gradients and quadrupole couplings", "method": {"name": "r²SCAN", "program": "dft", "known_error": "In our tests on 74 crystals, 83 quadrupole couplings of various elements lay typically 10% from the measured ones, and within 25% four times in five, though small ones can be far off."}, "notes": ["The gradients are for atoms at rest. Vzz is the tensor's principal value of largest size. A coupling is the size of eQVzz/h, for the isotope's tabulated quadrupole moment Q (Stone, IAEA, INDC(NDS)-0833, 2021). A site's number counts its element's sites in the structure's order."], "caution": "Some of these results are doubtful; see the notes after them.", "structure": {"cell": {"a": 5.427, "b": 10.468, "c": 8.668}, "sites": [["Sr", "2a", 0, 0, 0], ["Sr", "2b", 0.5, 0, 0.3636], ["Cu", "2a", 0, 0, 0.6231], ["Ag", "4d", 0, 0.1845, 0.3974], ["Ag", "4e", 0.5, 0.1887, 0.9506], ["Al", "2b", 0.5, 0, 0.7564], ["Al", "8f", 0.2455, 0.2058, 0.6718]], "relaxed_in": "r²SCAN", "starting_structure": "a calculated one, made by putting other elements into a structure from the Materials Project or the Crystallography Open Database and relaxing it with the learned potential PET-OMat"}, "values": {"sites": {"Sr1": {"Vzz_1e21_V_per_m2": 2.67, "asymmetry": 0.17, "isotope": "87Sr", "quadrupole_coupling_size_MHz": 19.7, "highest_NQR_line_MHz": 3.28}, "Sr2": {"Vzz_1e21_V_per_m2": 3.43, "asymmetry": 0.47, "isotope": "87Sr", "quadrupole_coupling_size_MHz": 25.3, "highest_NQR_line_MHz": 4.14}, "Cu": {"Vzz_1e21_V_per_m2": -0.69, "asymmetry": 0.57, "Vzz_axis": "along b", "isotope": "63Cu", "quadrupole_coupling_size_MHz": 3.68, "highest_NQR_line_MHz": 1.94}, "Ag1": {"Vzz_1e21_V_per_m2": 8.53, "asymmetry": 0.69}, "Ag2": {"Vzz_1e21_V_per_m2": 6.4, "asymmetry": 0.88}, "Al1": {"Vzz_1e21_V_per_m2": 1.22, "asymmetry": 0.79, "isotope": "27Al", "quadrupole_coupling_size_MHz": 4.31, "highest_NQR_line_MHz": 1.18}, "Al2": {"Vzz_1e21_V_per_m2": -0.76, "asymmetry": 0.83, "isotope": "27Al", "quadrupole_coupling_size_MHz": 2.69, "highest_NQR_line_MHz": 0.732}}}, "ground_state": {"method": "r²SCAN", "program": "dft", "energy_above_hull_meV_per_atom": 17, "magnetic_order": "none"}, "notes_on_the_results": {"notes": ["At Cu, a coarser mesh of k-points changes the gradient by 10%.", "By Löwdin's projections, Cu's d orbitals hold 9.74 electrons, and dxy + dx²−y² − (dxz + dyz)/2 − dz² is +0.06, with z along the axis of Vzz. These counts move charge from anions to cations, so they compare only between sites with like neighbours, and to about 0.03 electron. A positive imbalance makes Vzz more positive, but uneven p orbitals, which aren't counted, often outweigh it.", "At Sr1, Sr2, Ag1, Ag2, Al1 and Al2, a coarser mesh of k-points may change the gradient by up to a quarter, or by 0.04 × 10²¹ V/m² where it is small.", "Where the asymmetry is near 1, Vzz's sign and axis say little."]}, "run_times": {"this_property": ["r²SCAN single point with electric field gradients, 2 runs (12 atoms): 15 s (360 k-points) and 29 s (720 k-points) on 16 vCPUs (AMD EPYC).", "r²SCAN single point (12 atoms, 360 k-points): 30 s on 16 vCPUs (AMD EPYC).", "Together these used 20 vCPU-minutes."]}}